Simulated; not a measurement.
{"formula": "La2Mg4PdAu", "space_group": "Amm2", "property": "Bader charges", "method": {"name": "r²SCAN, with Bader's analysis of the density", "program": "our DFT code", "known_error": "In our tests on over 100 crystals, our DFT code's and VASP's mean charges of an element differed by 0.01 e in the median, and by about 0.3 e at most, in perchlorates, where our DFT code's match a calculation with all the electrons."}, "notes": ["Sites are numbered by element in the order of the structure's list, and are given only where an element's atoms differ by 0.05 e or more.", "A Bader charge is not an oxidation state: in a salt it's usually smaller, and in an alloy it also counts how the atoms share the space.", "Our own script averages the atoms' charges, and gives any maximum of the density on a bond between two like atoms of a non-metal or metalloid to those atoms.", "Electrons between the atoms, as in an electride, count as an atom's unless the density has a maximum there.", "The values leave out spin–orbit coupling."], "values": {"mean_charges_e": {"La": 1.18, "Mg": 0.94, "Pd": -3.12, "Au": -3.01}, "charges_of_unlike_sites_e": {"La1": 1.15, "La2": 1.21, "Mg1": 1.01, "Mg2": 0.87}, "mean_basin_volumes_Å3": {"La": 27.1, "Mg": 13.3, "Pd": 43.1, "Au": 43.8}}, "structure": {"cell": {"a": 8.284, "b": 4.455, "c": 10.528}, "sites": [["La", "2a", 0, 0, 0], ["La", "2b", 0.5, 0, 0.1154], ["Mg", "4c", 0.1919, 0, 0.7105], ["Mg", "4c", 0.3011, 0, 0.4029], ["Pd", "2a", 0, 0, 0.279], ["Au", "2b", 0.5, 0, 0.8271]], "relaxed_in": "r²SCAN", "starting_structure": "a calculated one from the Open Quantum Materials Database"}, "ground_state": {"method": "r²SCAN", "program": "our DFT code", "energy_above_hull_meV_per_atom": 0, "magnetic_order": "none"}, "run_times": {"this_property": ["Our DFT code, r²SCAN single point with Bader charges (8 atoms, 480 k-points): 42 s on 4 vCPUs (AMD EPYC)."]}}